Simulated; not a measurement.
{"formula": "KTeI3", "space_group": "P1", "property": "electric field gradients and quadrupole couplings", "method": {"name": "r²SCAN+rVV10", "program": "dft", "known_error": "In our tests on 74 crystals, 83 quadrupole couplings of various elements lay typically 10% from the measured ones, and within 25% four times in five, though small ones can be far off."}, "notes": ["The gradients are for atoms at rest. Vzz is the tensor's principal value of largest size. A coupling is the size of eQVzz/h, for the isotope's tabulated quadrupole moment Q (Stone, IAEA, INDC(NDS)-0833, 2021). A site's number counts its element's sites in the structure's order.", "Spin–orbit coupling is left out, which can move the gradients at and beside Te and I. In our tests it moved some heavy elements' by next to nothing, and Bi's in Bi₂Se₃ by over half.", "The remaining notes are on the crystal's structure and ground state.", "The gap of a halide in r²SCAN+rVV10 is typically 25 to 35% too narrow, by our tests.", "With spin–orbit coupling a gap in r²SCAN+rVV10 is usually too narrow, so it needn't be nearer the real one than the gap without."], "caution": "Some of these results are doubtful; see the notes after them.", "structure": {"cell": {"a": 8.588, "b": 8.071, "c": 7.833, "alpha": 93.87, "beta": 115.5, "gamma": 112.87}, "sites": [["K", "1a", 0, 0, 0], ["K", "1a", -0.102, 0.4502, 0.3783], ["Te", "1a", 0.4031, 0.2739, 0.7255], ["Te", "1a", 0.6889, 0.2009, 0.665], ["I", "1a", 0.2556, 0.8957, 0.4384], ["I", "1a", 0.0347, 0.5489, 0.8861], ["I", "1a", 0.319, 0.434, 0.3885], ["I", "1a", 0.4503, 1.0759, 1.0361], ["I", "1a", 0.6104, 0.6263, 1.0173], ["I", "1a", 0.8584, 1.0002, 0.5079]], "relaxed_in": "r²SCAN+rVV10", "starting_structure": "a calculated one from the Alexandria database"}, "values": {"sites": {"K1": {"Vzz_1e21_V_per_m2": -0.75, "asymmetry": 0.9, "isotope": "39K", "quadrupole_coupling_size_MHz": 1.1, "highest_NQR_line_MHz": 0.62}, "K2": {"Vzz_1e21_V_per_m2": -0.92, "asymmetry": 0.71, "isotope": "39K", "quadrupole_coupling_size_MHz": 1.34, "highest_NQR_line_MHz": 0.727}, "Te1": {"Vzz_1e21_V_per_m2": -68.8, "asymmetry": 0.08}, "Te2": {"Vzz_1e21_V_per_m2": -122, "asymmetry": 0.17}, "I1": {"Vzz_1e21_V_per_m2": 37.8, "asymmetry": 1.0, "isotope": "127I", "quadrupole_coupling_size_MHz": 629, "highest_NQR_line_MHz": 166}, "I2": {"Vzz_1e21_V_per_m2": 69.8, "asymmetry": 0.11, "Vzz_axis": "towards a neighbouring Te", "isotope": "127I", "quadrupole_coupling_size_MHz": 1162, "highest_NQR_line_MHz": 348}, "I3": {"Vzz_1e21_V_per_m2": 57.1, "asymmetry": 0.06, "Vzz_axis": "towards a neighbouring Te", "isotope": "127I", "quadrupole_coupling_size_MHz": 951, "highest_NQR_line_MHz": 285}, "I4": {"Vzz_1e21_V_per_m2": 55.2, "asymmetry": 0.19, "Vzz_axis": "towards a neighbouring Te", "isotope": "127I", "quadrupole_coupling_size_MHz": 918, "highest_NQR_line_MHz": 274}, "I5": {"Vzz_1e21_V_per_m2": 74.4, "asymmetry": 0.02, "Vzz_axis": "towards a neighbouring Te", "isotope": "127I", "quadrupole_coupling_size_MHz": 1237, "highest_NQR_line_MHz": 371}, "I6": {"Vzz_1e21_V_per_m2": 40.4, "asymmetry": 0.07, "Vzz_axis": "towards a neighbouring Te", "isotope": "127I", "quadrupole_coupling_size_MHz": 672, "highest_NQR_line_MHz": 201}}}, "ground_state": {"method": "r²SCAN+rVV10", "program": "dft", "energy_above_hull_meV_per_atom": 73, "magnetic_order": "none"}, "notes_on_the_results": {"notes": ["By Löwdin's projections, I2's p orbital along the axis of Vzz holds 1.41 electrons, and the two across it 1.93 each on average; I3's p orbital along the axis of Vzz holds 1.50 electrons, and the two across it 1.94 each on average; I5's p orbital along the axis of Vzz holds 1.40 electrons, and the two across it 1.94 each on average. These counts move charge from anions to cations, so they compare only between sites with like neighbours, and to about 0.03 electron. In our tests such counts followed large changes of a gradient, but not always those of about 10%.", "Where the asymmetry is near 1, Vzz's sign and axis say little.", "The remaining notes are on the crystal's structure and ground state.", "The crystal's relaxation moved far from the starting structure."]}, "run_times": {"this_property": ["r²SCAN+rVV10 single point with electric field gradients (10 atoms, 100 k-points): 32 s on 16 vCPUs (Intel Xeon).", "r²SCAN+rVV10 single point (10 atoms, 100 k-points): 2.6 min on 16 vCPUs (Intel Xeon).", "Together these used 51 vCPU-minutes."]}}